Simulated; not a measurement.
{"formula": "Ag2MgGeS4", "space_group": "Pmn2_1", "property": "lattice thermal conductivity", "of": {"temperature_K": 600}, "method": {"name": "the phonons' Boltzmann equation with three-phonon, four-phonon and isotope scattering, and wave-like tunnelling between branches, on forces from r²SCAN", "program": "The DFT code, phono3py 4.13 and FourPhonon 1.3, with our own scripts for the force constants", "known_error": "In our tests near 300 K, some in PBEsol, crystals that were too anharmonic for this method or had imaginary modes came out at 0.3 to 4 times the measured value."}, "notes": ["The crystal is taken as perfectly ordered, and any mixing of its elements on one kind of site, as in a solid solution, would usually lower the conductivity, and greatly if their masses differ widely.", "Wavevectors q are in the reciprocal axes of the conventional cell.", "The remaining notes are on the crystal's structure and ground state.", "r²SCAN puts Cu's and Ag's filled d levels too high, so such a compound's gap is typically 0.6 to 1.1 eV too narrow, and can close."], "caution": "Some of these results are doubtful; see the notes after them.", "values": {"conductivity_W_per_m_K": null}, "structure": {"cell": {"a": 7.688, "b": 7.071, "c": 6.581}, "sites": [["Ag", "4b", 0.2413, 0.174, 0], ["Mg", "2a", 0, 0.3541, 0.4787], ["Ge", "2a", 0, 0.6713, 0.9849], ["S", "2a", 0, 0.3826, 0.8527], ["S", "2a", 0, 0.6659, 0.3224], ["S", "4b", 0.2366, 0.8291, 0.8824]], "relaxed_in": "r²SCAN", "starting_structure": "a calculated one from the Alexandria database"}, "ground_state": {"method": "r²SCAN", "program": "dft", "energy_above_hull_meV_per_atom": 8, "magnetic_order": "none"}, "notes_on_the_results": {"notes": ["The conductivity isn't settled, since in displacements as large as thermal motion's at 600 K the cubic forces are 31.5% of the harmonic ones, and we trust force constants of the lattice at rest only up to 30%. The fitted force constants give no imaginary phonon.", "Its phonons' widths are on average 10.3% of their frequencies, where we trust this perturbation theory only up to 8%. Without four-phonon scattering, whose calculated rates are unsure once they are so high, the mean width would be 6.6%. The solution itself came to 0.58 W/(m K), as a mean over directions. That and the figures below may be far off, and count as no values. In our tests, crystals that were too anharmonic mostly came out at 0.4 to 0.9 times their measured conductivities, but CuI at 4 times. The force constants were fitted to the forces in 86 randomly displaced supercells, with Born charges found by perturbation theory with r²SCAN.", "By direction, the solution came to 0.77 W/(m K) along a, 0.43 along b and 0.53 along c.", "The heat capacity is 1.81 MJ/(m³ K). In displacements as large as classical thermal motion's, the cubic forces are 31% of the harmonic ones. The strongest bonds set that figure, which says little of a loosely held atom. Over all the modes, most of which carry little heat, the phonons' widths are on average 10.3% of their frequencies, and would be 6.6% without four-phonon scattering. Four-phonon collisions make 35% of the scattering of those that carry the heat.", "Half of the heat is carried by phonons below 27 cm⁻¹, and nine tenths below 130, in a spectrum that reaches 418 and whose widest gap runs from 274 to 299. Half is carried by free paths of over 9.7 nm, in modes that hold 0.38% of the heat capacity. Half is carried by phonons that are faster than 1.7 km/s, and half by those that live longer than 4.4 ps. These medians follow whichever modes still carry the heat, so more scattering can raise them.", "By frequency, in steps of 50 cm⁻¹ from zero, the shares of the heat are 67, 19, 5, 2, 2 and 1%, with 4% above 300. By branch, counted from the lowest at each wavevector, the first 6 carry 24, 32, 5, 3, 1 and 1%, and the other 42 together 34%.", "These are the 8 modes with the largest shares of the heat on this mesh of 441 wavevectors, each with its number of equivalent wavevectors, its frequency, speed and lifetime, and their joint share: branch 2 at q = (1/7, 0, 0), ×2, 13 cm⁻¹, 2.0 km/s, 60 ps, 6.5%; branch 1 at q = (1/7, 0, 0), ×2, 11 cm⁻¹, 1.9 km/s, 54 ps, 5.4%; branch 2 at q = (0, 0, 1/9), ×2, 10 cm⁻¹, 1.7 km/s, 60 ps, 4.3%; branch 2 at q = (0, 1/7, 1/9), ×4, 18 cm⁻¹, 2.2 km/s, 16 ps, 3.9%; branch 1 at q = (1/7, 0, 1/9), ×4, 14 cm⁻¹, 1.8 km/s, 20 ps, 2.9%; branch 2 at q = (1/7, 1/7, 0), ×4, 18 cm⁻¹, 1.7 km/s, 20 ps, 2.8%; branch 2 at q = (0, 1/7, 0), ×2, 12 cm⁻¹, 1.8 km/s, 28 ps, 2.7%; branch 1 at q = (0, 1/7, 0), ×2, 12 cm⁻¹, 1.6 km/s, 31 ps, 2.4%. The modes nearest Γ also stand for the longer waves that the mesh misses, so their shares, and those of the lowest frequencies, depend on the mesh. The four-phonon rates are sampled at random, so the lifetime and share of a mode that is scattered mostly that way can be far off.", "It would be 48% higher without four-phonon scattering, the same with one isotope of each element, and the same by relaxation times. Tunnelling between modes gives 40% of it, or 0.23 W/(m K), which is left out of the shares of the heat above. Our own correction for the longest sound waves, which phono3py's mesh samples poorly, gives 11% of the conductivity. In grains of 100 nm, whose walls scatter every phonon, it is 0.51 W/(m K), or 88% as much. Of the heat in those grains, tunnelling aside, half is carried below 33 cm⁻¹ and nine tenths below 175, and the lowest three branches carry 52%. With the bulk crystal's tunnelling, the conductivity within such a grain is 0.67 W/(m K) along a, 0.38 along b and 0.47 along c. Tunnelling isn't calculated again for the mean values without four-phonon scattering, with one isotope of each element and in grains, but is held at 0.23 W/(m K).", "By the fitted force constants, the lowest optical mode at Γ is 31 cm⁻¹, moving the atoms mostly along a, with 88% of its kinetic energy on Ag and 12% on S; and the lowest mode of the waves that double the cell, at q = (0, 1/2, 0), is 26 cm⁻¹, moving the atoms mostly along a, with 67% of its kinetic energy on Ag, 20% on S and 10% on Ge. Under 40 cm⁻¹ the fit can be off by tens of cm⁻¹, and can hide a weak instability.", "At 600 K its phonons are strongly damped. Heat then also shifts their frequencies, which is left out, and can change the value by a third or more.", "A separate calculation of its harmonic spectrum, by frozen waves, found no imaginary mode at its own wavevectors."]}, "run_times": {"this_property": ["Drawing of randomly displaced supercells: 2 s on 4 vCPUs (Intel Xeon).", "r²SCAN single point, 90 runs: from 10 s (64 atoms, 4 k-points) to 48 s (80 atoms, 12 k-points) on 16 vCPUs (AMD EPYC), summing to 28 min.", "r²SCAN DFPT permittivity and Born charges with their ground state (16 atoms, 48 k-points, further k-points of its own for the field's response): 79 s on 16 vCPUs (AMD EPYC).", "phono3py and FourPhonon, phonon Boltzmann transport with three-phonon scattering and randomly sampled four-phonon processes, after a fit of force constants to given forces (16 atoms, 441 three-phonon q-points): 3.5 min on 16 vCPUs (AMD EPYC).", "Together these used 8.8 vCPU-hours."]}}